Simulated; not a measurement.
{"material": "amorphous Sn₅₄Ge₂₃In₂₃ oxide", "family": "amorphous oxide semiconductors", "design": {"base": "Sn", "second": "In", "second_percent": 23, "third": "Ge", "third_percent": 23, "fourth": null, "fourth_percent": 0}, "nominal_atomic_percent": {"Ge": 7.97, "In": 7.97, "O": 65.34, "Sn": 18.72}, "method": "One cell of this glass, which learned potentials quenched from the melt and DFT then relaxed. One cell's values scatter about the glass's. Springs kept the hot anions from pairing. So fast a quench leaves more disorder than a real glass has, and the composition may really crystallise or unmix. VASP then calculated the cells in r²SCAN+rVV10 at one k-point, without spin. A cell counts as relaxed if no force is over 0.15 eV/Å. A learned potential proposes how the ions follow a strain or a field, and directions in which it slides are pinned. That can leave one cell's modulus a fifth too high. The moduli are Voigt's averages, an upper bound. Neighbours are counted within 1.32 times the cation's usual distance to its three nearest anions, and their means are over the cations. The mean bond length averages each kind of bond's median. The formation energy is from the elements' crystals and molecules, whose runs had their own cutoff and k-meshes, with no correction. The electrons' responses are plain r²SCAN's. ε∞ is from our DFT code, by perturbation theory on a 3×3×3 mesh, with the cells as VASP had relaxed them. The ions' part of κ is VASP's, with Born charges from a finite field at one k-point. The spectrum is VASP's, of independent electrons on a 3×3×3 mesh, with the empty bands raised by HSE06's shift. Tauc's line is fitted where α is 30,000 to 200,000 per cm, and no gap is given where it ends well below the cells' lowest transitions. The index is at 633 nm, from our DFT code's ε∞, with that spectrum's dispersion.", "check_against_measurements": {"summary": "Against measurements on dense films and bulk glasses of oxides and oxynitrides, this method's mean error, and its root-mean-square error in a change, were: density 1% low and 5% (45 cases); Young's modulus 18% low and 21% (29 cases); index 1% high and 3% (34 cases); dielectric constant κ 3% low and 37% (76 cases); Tauc gap 13% low and 23% (31 cases, and 1 with no value). Over amorphous materials of all sorts, they were 1% high and 2% for 50 bond lengths, and 1% high and 13% for 53 coordination numbers. No formation energy or thermal conductivity was compared. Those cases had ε∞ from VASP's finite field at one k-point, so the index and κ with our DFT code's ε∞ haven't been compared with measurements.", "properties": {"density": {"bar": "met", "least_change_taken_as_resolved": "12%"}, "Young's modulus": {"bar": "missed, with an error in a change of 21% (23% among films), against a bar of 11% and 64% for predicting no change", "least_change_taken_as_resolved": "26%"}, "refractive index": {"bar": "missed, with an error in a change of 4.1% among films, against a bar of 3.5% and 19% for predicting no change", "least_change_taken_as_resolved": "7%"}, "dielectric constant κ": {"bar": "missed, with an error in a change of 37% (45% among films), against a bar of 15% and 90% for predicting no change", "least_change_taken_as_resolved": "57%"}, "mean bond length": {"bar": "missed, with an error in a change of 2.7% among films, against a bar of 2% and 22% for predicting no change", "least_change_taken_as_resolved": "4%"}, "mean coordination number": {"bar": "missed, with an error in a change of 13% (15% among films), against a bar of 10% and 69% for predicting no change", "least_change_taken_as_resolved": "17%"}}}, "atoms_in_the_cell": {"Ge": 8, "In": 8, "O": 66, "Sn": 19}, "density_g_per_cm3": 6.046, "youngs_modulus_gpa": 105.158, "mean_coordination": 5.457, "mean_bond_length_angstrom": 2.029, "formation_energy_ev_per_atom": -1.742, "static_dielectric_constant": 12.067, "refractive_index": 2.049, "bulk_modulus_gpa": 102.399, "shear_modulus_gpa": 39.568, "electronic_dielectric_constant": 4.013, "hse06_gap_between_levels_at_gamma_ev": 2.546, "failures": [], "structure_from_the_learned_potential": {"cubic_cell_side_angstrom": 10.998, "positions_angstrom": {"Ge": [[1.971, 9.958, 6.525], [8.449, 8.002, 0.474], [4.719, 1.287, 4.023], [4.941, 5.677, 4.47], [7.373, 7.62, 4.906], [7.515, 4.84, 3.978], [1.382, 4.073, 0.653], [1.882, 8.146, 8.935]], "In": [[6.131, 0.934, 0.403], [6.791, 1.441, 6.825], [1.006, 1.395, 2.038], [4.484, 3.711, 1.648], [10.554, 6.137, 9.593], [8.748, 10.62, 8.589], [10.289, 8.778, 5.667], [5.835, 9.32, 2.434]], "O": [[5.942, 4.315, 4.883], [8.951, 6.318, 0.064], [3.862, 9.501, 6.755], [1.685, 0.522, 10.58], [2.327, 10.83, 2.127], [0.512, 7.898, 9.92], [0.244, 2.625, 0.415], [3.935, 8.246, 2.982], [2.299, 9.245, 4.895], [9.099, 3.755, 7.115], [9.78, 8.682, 1.341], [8.715, 8.576, 4.254], [10.307, 0.956, 9.247], [0.531, 5.594, 7.688], [5.501, 1.921, 2.48], [2.338, 8.506, 0.968], [6.727, 5.977, 9.088], [8.459, 2.569, 1.534], [10.806, 6.853, 5.173], [4.951, 10.279, 0.892], [0.246, 10.557, 6.171], [8.316, 5.885, 5.309], [0.689, 1.782, 4.185], [2.905, 6.708, 8.754], [1.577, 6.979, 2.926], [3.461, 2.411, 4.344], [2.363, 0.228, 7.647], [5.585, 8.317, 8.851], [5.326, 2.862, 10.915], [4.26, 4.639, 8.899], [10.206, 0.443, 1.486], [6.225, 8.994, 4.466], [1.293, 8.534, 7.327], [9.098, 0.585, 4.112], [6.74, 10.521, 7.854], [4.764, 1.313, 7.384], [4.019, 5.296, 3.003], [6.575, 2.973, 8.296], [6.65, 7.525, 6.488], [6.799, 4.475, 2.22], [9.013, 6.202, 8.109], [3.147, 9.284, 9.442], [8.282, 8.731, 9.863], [4.838, 6.907, 0.415], [2.855, 4.255, 6.434], [0.112, 4.92, 1.598], [6.455, 6.523, 3.793], [1.001, 4.679, 9.983], [9.013, 5.569, 2.895], [8.367, 3.286, 4.279], [7.116, 8.028, 1.524], [2.555, 2.784, 8.974], [9.07, 8.911, 7.371], [8.802, 0.96, 6.864], [4.538, 0.586, 9.847], [8.845, 3.802, 10.277], [0.27, 4.39, 4.81], [0.626, 2.271, 6.851], [7.41, 10.941, 2.224], [4.11, 6.791, 5.478], [2.914, 5.103, 0.62], [6.319, 1.371, 4.814], [4.391, 10.614, 3.902], [7.898, 0.741, 10.301], [0.016, 9.553, 3.636], [2.407, 2.938, 1.669]], "Sn": [[10.982, 5.845, 3.385], [2.274, 4.748, 8.283], [10.064, 5.311, 6.335], [10.291, 1.269, 5.615], [1.818, 3.051, 5.321], [1.215, 1.32, 8.802], [1.782, 9.058, 2.906], [4.639, 2.588, 8.991], [4.822, 6.532, 9.508], [7.635, 1.762, 3.257], [4.817, 10.271, 8.325], [7.542, 7.776, 8.209], [9.513, 1.699, 0.006], [3.071, 10.309, 0.229], [9.307, 10.053, 2.698], [4.312, 8.734, 4.982], [7.909, 4.405, 8.559], [3.295, 6.776, 1.654], [8.527, 4.617, 1.162]]}}, "structure_relaxed_by_dft": {"cubic_cell_side_angstrom": 10.973, "positions_angstrom": {"Ge": [[1.965, 9.957, 6.5], [8.455, 7.974, 0.478], [4.702, 1.276, 4.006], [4.886, 5.634, 4.512], [7.357, 7.592, 4.901], [7.466, 4.831, 3.97], [1.389, 4.056, 0.636], [1.873, 8.145, 8.912]], "In": [[6.108, 0.931, 0.404], [6.77, 1.443, 6.801], [1.003, 1.391, 2.027], [4.496, 3.714, 1.651], [10.54, 6.134, 9.567], [8.723, 10.599, 8.569], [10.27, 8.77, 5.651], [5.83, 9.266, 2.423]], "O": [[5.909, 4.276, 4.902], [8.945, 6.288, 0.06], [3.85, 9.493, 6.739], [1.674, 0.504, 10.56], [2.33, 10.805, 2.127], [0.493, 7.911, 9.896], [0.255, 2.609, 0.37], [3.932, 8.211, 2.978], [2.285, 9.21, 4.882], [9.098, 3.742, 7.09], [9.795, 8.647, 1.345], [8.695, 8.557, 4.234], [10.279, 0.953, 9.224], [0.548, 5.603, 7.648], [5.489, 1.902, 2.461], [2.335, 8.476, 0.954], [6.726, 5.959, 9.093], [8.464, 2.566, 1.551], [10.781, 6.846, 5.146], [4.945, 10.235, 0.889], [0.243, 10.56, 6.151], [8.291, 5.873, 5.297], [0.692, 1.779, 4.17], [2.902, 6.704, 8.748], [1.557, 6.959, 2.901], [3.46, 2.421, 4.326], [2.354, 0.242, 7.643], [5.575, 8.303, 8.844], [5.329, 2.876, 10.885], [4.272, 4.643, 8.84], [10.18, 0.434, 1.474], [6.208, 8.965, 4.463], [1.279, 8.532, 7.305], [9.086, 0.584, 4.104], [6.719, 10.496, 7.833], [4.742, 1.319, 7.362], [3.981, 5.268, 3.022], [6.572, 2.967, 8.269], [6.624, 7.497, 6.486], [6.751, 4.463, 2.192], [9.001, 6.196, 8.081], [3.149, 9.274, 9.422], [8.275, 8.711, 9.847], [4.85, 6.87, 0.438], [2.868, 4.257, 6.401], [0.108, 4.882, 1.596], [6.402, 6.485, 3.81], [1.003, 4.678, 9.942], [8.97, 5.563, 2.879], [8.334, 3.281, 4.27], [7.13, 7.978, 1.543], [2.556, 2.796, 8.959], [9.037, 8.897, 7.345], [8.777, 0.97, 6.857], [4.53, 0.601, 9.832], [8.807, 3.766, 10.253], [0.273, 4.38, 4.786], [0.636, 2.289, 6.842], [7.393, 10.898, 2.216], [4.056, 6.776, 5.499], [2.911, 5.097, 0.604], [6.305, 1.35, 4.797], [4.362, 10.579, 3.908], [7.872, 0.733, 10.283], [0.023, 9.545, 3.627], [2.418, 2.92, 1.652]], "Sn": [[10.943, 5.83, 3.367], [2.281, 4.754, 8.248], [10.045, 5.314, 6.316], [10.262, 1.294, 5.609], [1.818, 3.05, 5.299], [1.211, 1.337, 8.799], [1.778, 9.033, 2.897], [4.637, 2.596, 8.967], [4.821, 6.519, 9.5], [7.62, 1.743, 3.254], [4.798, 10.256, 8.313], [7.523, 7.763, 8.199], [9.487, 1.694, 0.004], [3.065, 10.28, 0.24], [9.283, 10.019, 2.691], [4.298, 8.707, 4.977], [7.902, 4.394, 8.534], [3.289, 6.751, 1.66], [8.496, 4.602, 1.158]]}}, "run_times": ["r²SCAN response to a field in our DFT code, 4 runs (98 to 101 atoms): 26 to 33 s each on one H100."]}